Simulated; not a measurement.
{"formula": "La5Sb3Br", "space_group": "P6_3/mcm", "property": "plasma frequency and Fermi velocity", "method": {"name": "r²SCAN+rVV10", "program": "The DFT code and BoltzTraP2 26.3.1", "known_error": "In our tests on 28 metals, its plasma frequencies missed the measured ones by 13% in the median and were mostly too high, most of all in the magnets Fe and FeSn, at 1.7 and 2.6 times the measured."}, "notes": ["BoltzTraP2 interpolated the bands from 560 irreducible k-points. The sums over the Fermi surface are at 300 K, without spin–orbit coupling. The plasma frequency is Drude's, unscreened. All electrons are taken to have one mean free path λ, which isn't calculated. Correlations that make electrons heavier are left out."], "values": {"plasma_frequency_eV": 2.29, "rms_fermi_velocity_1e5_m_per_s": 3.23, "resistivity_times_mean_free_path_1e-16_ohm_m2": 33.5, "lowest_plasma_frequency_eV": 1.69, "highest_plasma_frequency_eV": 3.16, "resistivity_times_mean_free_path_along_best_axis_1e-16_ohm_m2": 18.7, "resistivity_times_mean_free_path_along_worst_axis_1e-16_ohm_m2": 55.4}, "structure": {"cell": {"a": 9.639, "c": 6.756}, "sites": [["La", "4d", "1/3", "2/3", 0], ["La", "6g", 0.2756, 0, 0.25], ["Sb", "6g", 0.6181, 0, 0.25], ["Br", "2b", 0, 0, 0]], "relaxed_in": "r²SCAN+rVV10", "starting_structure": "a calculated one from the Materials Project"}, "ground_state": {"method": "r²SCAN+rVV10", "program": "dft", "energy_above_hull_meV_per_atom": 0, "magnetic_order": "none"}, "notes_on_the_results": {"notes": ["The plasma frequency is 1.69 eV in the ab plane and 3.16 along c, with a root mean square of 2.29. On their own k-mesh, these sums have 0.58 states per eV and atom at the Fermi level.", "The resistivity times λ is 55.4 × 10⁻¹⁶ Ω m² in the ab plane and 18.7 along c, with a harmonic mean of 33.5."]}, "run_times": {"this_property": ["r²SCAN+rVV10 single point with band energies, 9 runs (18 atoms, 96 k-points): from 22 s (bands at 20 k-points) to 2.4 min (bands at 560 k-points) on 16 vCPUs, summing to 10 min.", "BoltzTraP2, band interpolation and Boltzmann transport, 5 runs (18 atoms, 9 bands): from 3 s (48 irreducible k-points) to 6 s (560 irreducible k-points) on 4 vCPUs, summing to 21 s.", "Together these used 2.7 vCPU-hours."]}}